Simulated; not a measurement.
{"formula": "Hf2TiNi4As4", "space_group": "Pm", "property": "relaxed structure and formation energy", "method": {"name": "r²SCAN", "program": "dft", "known_error": "On compounds other than oxides and halides in our tests, it missed measured formation enthalpies by 0.06 eV per atom and volumes by 1.6% on average. Its competing phases and elements may have used any of our builds. Put on one zero, their energies agreed within 0.13 meV per atom in nine of ten, but about one magnetic run in fifty ended in another state."}, "notes": ["A learned potential took the relaxation's first steps, and DFT finished it. No distortion of lower symmetry was looked for, except any that an order of spins or orbitals brings, so the crystal may be unstable against one.", "The values with spin–orbit coupling rest on a further run, with no atom moved. All the others leave it out.", "The hull is built from a list of measured and predicted phases of these elements, in the same method. Most of those were relaxed by a learned potential and then loosely by DFT, which in a few left the potential's cell as it was.", "In our tests the cohesive energies of 22 transition metals missed by 0.4 eV per atom on average, and a compound carries its elements' errors in proportion.", "The states at the Fermi level are averaged over about 0.1 eV.", "A label such as Hf1 counts that element's sites, in the structure's order."], "values": {"formation_energy_eV_per_atom": -0.775, "energy_above_hull_meV_per_atom": 13, "cohesive_energy_eV_per_atom": 5.09, "band_gap_eV": 0.0, "states_at_fermi_level_per_eV_per_atom": 0.21, "unenhanced_sommerfeld_coefficient_mJ_per_K2_per_mol_of_atoms": 0.5, "density_g_per_cm3": 9.21, "volume_Å3_per_atom": 15.4, "magnetic_order": "none", "formation_energy_with_spin_orbit_eV_per_atom": -0.774, "band_gap_with_spin_orbit_eV": 0.0, "states_at_fermi_level_with_spin_orbit_per_eV_per_atom": 0.22, "dimensions_of_bonding": 3, "is_polar": true, "nearest_neighbours_Å": {"Ni–As": 2.34, "Hf–As": 2.58, "Ti–As": 2.65}, "neighbours": {"Hf1": "5 As (1 at 2.58, 2 at 2.65 and 2 at 2.73 Å), 6 Ni at 2.78 to 3.05 Å and 2 Ti at 3.23 and 3.37 Å [1 more As at 3.54 Å]", "Hf2": "5 As (3 at 2.69 and 2 at 2.77 Å), 6 Ni at 2.74 to 2.98 Å and 2 Ti at 3.28 Å [1 more As at 3.42 Å]", "Ti": "5 As (2 at 2.65 and 3 at 2.70 Å), 6 Ni at 2.71 to 2.97 Å and 4 Hf (1 at 3.23, 2 at 3.28 and 1 at 3.37 Å)", "Ni1": "4 As (1 at 2.34, 2 at 2.36 and 1 at 2.41 Å), 2 Ni at 2.75 Å, 3 Hf (1 at 2.78 and 2 at 2.98 Å) and 1 Ti at 2.97 Å [NiAs₄ tetrahedron, angles 91 to 118°]", "Ni2": "4 As (2 at 2.35, 1 at 2.46 and 1 at 2.47 Å), 2 Ni at 2.62 Å, 1 Ti at 2.71 Å and 3 Hf (2 at 2.75 and 1 at 3.05 Å) [NiAs₄ tetrahedron, angles 102 to 114°]", "Ni3 and Ni4": "4 As at 2.35 to 2.51 Å, 2 Ni at 2.62 to 2.75 Å, 3 Hf at 2.74 to 2.99 Å and 2 Ti at 2.83 to 2.92 Å [NiAs₄ tetrahedron, angles 97 to 118°]", "As1": "4 Ni (1 at 2.34, 2 at 2.44 and 1 at 2.47 Å) and 3 Hf (1 at 2.58 and 2 at 2.77 Å)", "As2": "4 Ni (2 at 2.35, 1 at 2.41 and 1 at 2.46 Å), 2 Hf at 2.69 Å and 1 Ti at 2.70 Å", "As3": "4 Ni (2 at 2.36, 1 at 2.37 and 1 at 2.51 Å), 2 Ti at 2.65 Å and 3 Hf (1 at 2.69 and 2 at 2.73 Å)", "As4": "4 Ni (2 at 2.35, 1 at 2.38 and 1 at 2.47 Å), 2 Hf at 2.65 Å and 2 Ti at 2.70 Å"}, "shortest_distances_of_other_pairs_Å": {"Hf–Hf": 3.76, "Ti–Ti": 3.76}, "lowest_mixture_of_other_formulas": [{"formula": "HfTi2Ni4As4", "space_group": "Pm", "share_of_atoms": 0.5, "formation_energy_eV_per_atom": -0.776, "structure_is_from": "OQMD"}, {"formula": "Hf3Ni3As4", "space_group": "I-43d", "share_of_atoms": 0.341, "formation_energy_eV_per_atom": -0.851, "structure_is_from": "Alexandria"}, {"formula": "Hf3Ni7As4", "space_group": "C2/m", "share_of_atoms": 0.159, "formation_energy_eV_per_atom": -0.669, "structure_is_by_analogy": true}], "energy_above_that_mixture_meV_per_atom": 10}, "structure": {"cell": {"a": 6.316, "b": 3.763, "c": 7.126, "beta": 89.9}, "sites": [["Hf", "1a", 0, 0, 0], ["Hf", "1b", 0.4595, 0.5, 0.4915], ["Ti", "1a", 0.5116, 0, 0.8658], ["Ni", "1a", 0.1266, 0, 0.626], ["Ni", "1a", 0.5984, 0, 0.2383], ["Ni", "1b", 0.3424, 0.5, 0.121], ["Ni", "1b", 0.8348, 0.5, 0.7393], ["As", "1a", 0.215, 0, 0.3071], ["As", "1a", 0.7544, 0, 0.5542], ["As", "1b", 0.224, 0.5, 0.8062], ["As", "1b", 0.7155, 0.5, 0.0689]], "relaxed_in": "r²SCAN", "before_relaxation": {"source": "a calculated one from the Open Quantum Materials Database", "space_group": "Pm", "cell": {"a": 6.312, "b": 3.778, "c": 7.196, "beta": 90.05}, "sites": [["Hf", "1a", 0, 0, 0], ["Hf", "1b", 0.4562, 0.5, 0.4949], ["Ti", "1a", 0.5126, 0, 0.8698], ["Ni", "1a", 0.1255, 0, 0.6282], ["Ni", "1a", 0.598, 0, 0.2436], ["Ni", "1b", 0.3413, 0.5, 0.1246], ["Ni", "1b", 0.831, 0.5, 0.7443], ["As", "1a", 0.2091, 0, 0.3097], ["As", "1a", 0.7517, 0, 0.5586], ["As", "1b", 0.226, 0.5, 0.8096], ["As", "1b", 0.7169, 0.5, 0.0747]]}}, "notes_on_the_results": {"notes": ["Through its 5 As, Hf1 shares edges with 2 Hf, 2 Ti and 6 Ni, and corners with 4 Hf (Hf–As–Hf 134 to 135°), 4 Ti and 8 Ni. Through its 5 As, Hf2 shares edges with 2 Hf, 2 Ti and 6 Ni, and corners with 4 Hf (Hf–As–Hf 134 to 135°) and 8 Ni. Through its 5 As, Ti shares edges with 4 Hf, 2 Ti and 6 Ni, and corners with 4 Hf and 8 Ni. Through its 4 As, each Ni shares edges with 3 Hf, 1 to 2 Ti and 2 Ni, and corners with 3 to 5 Hf, 0 to 3 Ti and 8 Ni (Ni–As–Ni 101 to 127°).", "The formation energy is relative to hcp Hf, ω-Ti (lower in r²SCAN than its usual form), ferromagnetic fcc Ni and black As (not its usual form).", "The crystal lies 13 meV per atom above another structure of this formula, one from OQMD in space group Pm too but with its atoms arranged differently. That structure has a formation energy of −0.787 eV per atom and 15.3 Å³ per atom, and is listed with 11 atoms in its primitive cell. On its own mesh of k-points, that structure's gap is zero in r²SCAN.", "No lower state came from starting with parallel or opposed spins.", "It has no gap, as the valence and conduction bands overlap, by at least 0.33 eV.", "With spin–orbit coupling it has no gap, as the valence and conduction bands overlap by at least 0.31 eV. Without it there is none, as they overlap by at least 0.33 eV. The two overlaps come from different k-points, so a change in them needn't all be the coupling's."]}, "run_times": {"relaxation_and_ground_state": ["The learned potential PET-OMat, first guess at the structure, which DFT may not use (11 atoms): 12 s on 4 vCPUs (AMD EPYC).", "r²SCAN single point, 4 runs (11 atoms): from 21 s (180 k-points, light settings) to 48 s (48 k-points, spin-polarised) on 4 vCPUs (AMD EPYC), summing to 2.0 min.", "r²SCAN single point, 8 runs: from 17 s (11 atoms, 192 k-points, spin-polarised, light settings) to 46 s (22 atoms, 96 k-points, spin-polarised, light settings) on 16 vCPUs (AMD EPYC), summing to 4.0 min.", "r²SCAN relaxation (11 atoms, 216 k-points, 6 steps): 24 s on 16 vCPUs (AMD EPYC).", "r²SCAN single point with band energies, 3 runs (11 atoms, 270 k-points): from 14 s (bands at 27 k-points) to 70 s (bands at 1,222 k-points) on 16 vCPUs (AMD EPYC), summing to 2.0 min.", "r²SCAN single point with density of states (11 atoms, 96 k-points, 768-point k-mesh for the density of states): 20 s on 16 vCPUs (AMD EPYC).", "r²SCAN+SOC single point with density of states (11 atoms, 96 k-points, 768-point k-mesh for the density of states): 90 s on 16 vCPUs (AMD EPYC).", "r²SCAN+SOC single point with band energies (11 atoms, 96 k-points, bands at 15 k-points): 33 s on 16 vCPUs (AMD EPYC).", "Together these used 2.5 vCPU-hours."]}}